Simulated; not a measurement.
{"film": "amorphous In–Ga oxide (In:Ga = 2:1)", "defect": "one added O", "series": "Added O atoms in amorphous In–Ga oxide (In:Ga = 2:1), from site to site", "method": "Plane-wave PAW DFT in our DFT code, at the one k-point (¼, ¼, ¼) and at the film's own fixed lattice. r²SCAN found the structures, with the middle of a smooth cutoff at 330 eV in the searches and then at 540 eV. HSE06, DD-PBE0 and HISS are single points at those structures, at 510 eV. DD-PBE0 has 1/ε∞ = 0.259 of exact exchange, by the film's calculated ε∞, and HISS is a double range-separated hybrid. An even number of electrons was relaxed without spin, and then tested for a lower magnetic state in r²SCAN, but in the hybrids only at a peroxide's saddles with a narrow gap. \"HSE06, relaxed\" is no single point, but has each structure converged again in HSE06. At each charge DFT relaxed starting structures about the site. Where a first round of those gave a form of the wanted sort, with an even number of electrons, a learned potential proposed more. The lowest form of that sort was taken, which needn't be the lowest in the cell. Where hops were searched, it then settled, step by step, into any lower minimum that it reaches with its charge kept, either over less than 0.2 eV or, if that minimum is no hop away, by a way no higher than its lowest hop. The film wasn't annealed about it. At −2 the added O is an oxide ion like the rest, and is taken to be the one that is left over when all O are matched to the perfect film's sites by the least movement. At 0 two O are bonded, as a peroxide. The first starts lay within about 3.5 Å of the chosen O, and were followed wherever they relaxed to. The charge −1, which has one hole within 4.2 Å of the added O, was searched from their forms. A single hole counts as trapped if two atoms have at least 0.45 of its spin in r²SCAN, by Hirshfeld's moments. r²SCAN tends to spread a hole, and to distort the film too little about it. It may find none where a hybrid would, and the hybrids' single points may bind one too weakly. That, or a missed form, would make the correlation energy U too low. So a hole was also relaxed in HSE06 directly, with the metals pushed back from one O near the defect, and the spin set there. It began from r²SCAN's lowest minimum, or from the form with no hole, and r²SCAN's starts may include its result. In \"HSE06, relaxed\", levels and comparisons between sites take the lower of the two forms, unless that hole went over 4.2 Å away. Where it's over 0.1 eV the lower, those comparisons leave out the other methods' values that involve this charge, as a film's means always do. They leave out those values in every method where HSE06's hole didn't stay at the defect, and r²SCAN's lies over 0.2 eV above one that spread or went elsewhere. A formation energy has the Fermi level at the same method's conduction edge, counts O from ½O₂ at rest, and has Kumagai and Oba's correction for a charge's images. A level (q/q′) is the Fermi level at which those charges' lowest forms tie. Unless they say otherwise, levels are counted from the same method's conduction edge in the perfect cell, with its atoms at rest, so a positive one is in the band. The valence edge is that cell's highest filled level, and a level under it means that the holes would rather be in the band. Two charges' forms may lie at different places, and what is calculated from both then includes the energy of that move. The edges are from a 2×2×2 mesh through Γ. Electrons that spread over more than a quarter of the atoms are the band's, and give no value. Atoms' charges and spins, lengths and harmonic wavenumbers are r²SCAN's, the last with all but the defect's own atoms held. A free energy adds the ideal gases, those atoms' modes and an O₂'s spin states, less the chosen O's three modes for each O of the film that those atoms include or replace, and no other change in the film's vibrations or edges. To see whether the glass itself had relaxed, each of r²SCAN's forms was undone and relaxed, which can miss a gain. A form one hop away wasn't, and may include one. It's the end of a hop that was recorded, and others may end lower. In, Ga and Zn count as bonded to O, F or N within 2.65, 2.35 and 2.5 Å, and to Cl within 0.35 more. Two anions are bonded within 2.1 Å, or 2.3 with Cl. A metal's count of O leaves out an added O₂. Its bond to O is broken or made if it passes that length by 0.15 Å on both sides. Coordinates are in Å from the middle of the defect's anions, or from the O that has most of a lone hole, as are a form's distances to the chosen site and to other forms. The film's change leaves out any atom that is added or taken out, with its bonds.", "film's_making": "The film is modelled by 8 cubic, periodic and stoichiometric cells of 180 atoms, with no surface and no hydrogen of their own. A learned potential cooled each from a melt, at 10 K/ps from 1,900 to 700 K, at no pressure. r²SCAN relaxed the cells to zero pressure, though a cube keeps a shear stress of about 1 GPa, and aged them: it put a vacancy (neutral, and +2) or a proton at each O, or a hydride beside each metal atom, relaxed, undid that and relaxed again, and kept any form that was over 0.04 eV lower with no O–O or metal–metal bond. A wider search can still find lower ones. A sputtered or ALD film isn't made so, and its structure may differ.", "known_errors": "At 30 sites of ten such defects in three compositions, r²SCAN's search was repeated with up to twice the starts and other random shakes. Of their 55 forms, 51 kept their energy within 0.05 eV. The other four differed by 0.3 to 0.5 eV (20 to 35% of r²SCAN's mean gap), two each way, so a search can miss a lower form. In cells four times as large, relaxed again in r²SCAN at the lower cutoff and with no new search, 55 formation energies moved by 0.13 eV, and 39 levels by 0.12 (root mean squares; both about 9% of that gap). Those of charged added O, of two holes and of two trapped electrons moved by up to 0.5. At the same structures, 16 r²SCAN levels differed in VASP by 0.04 eV, and 47 formation energies by 0.08 (root mean squares; 3 and 6% of that gap). From each method's conduction edge, 27 two-electron levels of added O, and of N, F or Cl in an O's place, lay on average 0.60 eV higher in r²SCAN than in the RPA with G₀W₀'s edge, and 0.42 higher in HSE06 (20 and 14% of G₀W₀'s gap). DD-PBE0's and HISS's differed from the RPA's by 2 and 4% of it (root mean squares).", "lab_check": "No energy or level of this defect in an amorphous film was compared with a measurement, so those and their trends with composition are unchecked. We found no sound measured energy of a peroxide of In, Ga or Zn. In crystals, the enthalpies of making Li₂O₂, SrO₂ and BaO₂ from their metals' oxides and O₂ were compared with measured ones, at 298 K and with r²SCAN's harmonic modes. HSE06's were too high by 0.29 eV for each added O (a root mean square; 49% of their size), which misses our bar of 0.2 eV, DD-PBE0's by 49%, HISS's by 41% and r²SCAN's by 27%. HSE06's changes between metals were off by 17% of the measured changes, within our bar of 50%. HSE06's gap of amorphous InGaZnO₄ is 21% under measured ones, and DD-PBE0's and HISS's are 8 to 9% over.", "cell": {"atoms": "In48 Ga24 O108", "side_Å": 13.25, "film's_density_g/cm³": 6.44}, "site": "cell 1, site 125, an O that was chosen at random, apart from its cell's others", "cell's_gap_eV": {"r²SCAN": 1.44, "HSE06": 2.44, "DD-PBE0": 3.22, "HISS": 3.4, "HSE06, relaxed": 2.55}, "calculated_static_permittivity_in_the_correction": 14.8, "charges": [{"charge": "0", "starting_structures": "48", "it_is": "a peroxide ion", "bonds": ["O–O at 1.480 Å"], "its_anions": [{"atom": "O", "its_metals_(and_how_many_O_each_has)": "Ga at 2.03 Å (5 O), In at 2.17 Å (6 O), In at 2.58 Å (7 O)", "Bader_charge_e": -0.74}, {"atom": "O", "its_metals_(and_how_many_O_each_has)": "Ga at 2.13 Å (5 O), In at 2.23 Å (7 O)", "Bader_charge_e": -0.7}], "from_the_chosen_site_Å": 2.79, "film's_change": {"furthest_move": "O by 0.74 Å", "move_over_0.5_Å": "1 O", "bonds_made": "1 In–O"}, "atoms_within_3.5_Å_xyz": "O 0.69 0.27 -0.05; O -0.69 -0.27 0.05; In -1.04 0.71 -1.92; Ga 0.80 2.21 0.53; Ga -1.53 0.33 1.91; In 2.40 -0.99 0.42; O -0.52 1.91 1.83; O -0.51 2.66 -0.79; O 1.30 -2.63 -0.47; O -1.47 -1.46 -2.20; O -0.84 -1.19 2.69; In -0.78 -2.84 -0.86; O 0.75 0.42 -3.01; O 2.51 1.86 -0.29; O 2.03 -0.29 2.40; O -3.03 0.86 0.95", "its_own_atoms'_wavenumbers_cm⁻¹": [889, 512, 412, 310, 282, 267], "highest_filled_Kohn–Sham_level,_where_it's_over_the_valence_edge_and_lies_at_the_defect,_from_the_conduction_edge_eV": {"r²SCAN": -1.27, "HSE06, relaxed": -2.28}, "formation_energy_eV": {"r²SCAN": 0.58, "HSE06": 0.69, "DD-PBE0": 0.67, "HISS": 0.47, "HSE06, relaxed": 0.7}, "to_add_for_a_free_energy_eV": {"against": "0.2 bar of O₂"}}, {"charge": "−1", "starting_structures": "9", "its_anions": [{"atom": "O", "its_metals_(and_how_many_O_each_has)": "Ga at 1.98 Å (5 O), In at 2.37 Å (7 O), In at 2.41 Å (6 O), In at 2.48 Å (7 O)", "Bader_charge_e": -1.0, "spin": 0.54}], "atoms_with_at_least_0.1_of_the_hole's_spin": [{"atom": "O", "its_metals_(and_how_many_O_each_has)": "Ga at 1.98 Å (5 O), In at 2.37 Å (7 O), In at 2.41 Å (6 O), In at 2.48 Å (7 O)", "Bader_charge_e": -1.0, "spin": 0.54, "is_the_defect's_own_atom": true}, {"atom": "O", "its_metals_(and_how_many_O_each_has)": "Ga at 1.92 Å (5 O), In at 2.13 Å (6 O), In at 2.23 Å (7 O)", "Bader_charge_e": -1.1, "spin": 0.36, "from_the_first_Å": 2.28, "is_the_defect's_own_atom": false}], "from_the_chosen_site_Å": 4.6, "film's_change": {"furthest_move": "O by 0.51 Å", "move_over_0.5_Å": "1 O"}, "atoms_within_3.5_Å_xyz": "O 0.00 0.00 0.00; Ga -1.08 1.33 0.99; O 0.21 2.27 -0.09; In 0.50 1.17 -2.00; In -0.11 -2.04 -1.29; In 1.05 -0.74 2.12; O -0.75 0.33 2.56; O 1.92 -0.83 -1.72; O 0.50 -2.58 0.69; O -2.70 0.87 0.15; O 2.61 0.29 1.14; O -0.41 -0.58 -2.93; O -2.23 -1.79 -1.34; Ga 3.10 -0.03 -0.58; O 2.70 1.71 -1.22", "formation_energy_eV": {"r²SCAN": 0.73, "HSE06": 0.97, "DD-PBE0": 0.62, "HISS": 0.53, "HSE06, relaxed": 0.91}, "of_which_the_images'_correction_in_r²SCAN_eV": 0.09, "the_hole_as_it_relaxed_in_HSE06_directly,_with_that_method's_lengths_and_spins": {"its_anions": [{"atom": "O", "its_metals_(and_how_many_O_each_has)": "Ga at 2.03 Å (5 O), In at 2.31 Å (6 O), In at 2.32 Å (7 O)", "spin": 0.69}], "atoms_with_at_least_0.1_of_the_hole's_spin": [{"atom": "O", "its_metals_(and_how_many_O_each_has)": "Ga at 2.03 Å (5 O), In at 2.31 Å (6 O), In at 2.32 Å (7 O)", "spin": 0.69, "is_the_defect's_own_atom": true}, {"atom": "O", "its_metals_(and_how_many_O_each_has)": "Ga at 1.90 Å (5 O), In at 2.13 Å (6 O), In at 2.15 Å (6 O)", "spin": 0.23, "from_the_first_Å": 2.31, "is_the_defect's_own_atom": false}], "from_the_chosen_site_Å": 4.79, "from_the_other_charges'_forms_Å": {"0": 3.8, "−2": 0.4}, "film's_change": {"furthest_move": "O by 0.34 Å", "bonds_broken": "2 In–O"}, "formation_energy_eV": {"HSE06, relaxed": 0.91}}}, {"charge": "−2", "starting_structures": "39", "it_is": "an oxide ion", "its_anions": [{"atom": "O", "its_metals_(and_how_many_O_each_has)": "Ga at 1.93 Å (5 O), In at 2.21 Å (7 O), In at 2.22 Å (6 O), In at 2.52 Å (7 O)", "Bader_charge_e": -1.32}], "from_the_chosen_site_Å": 4.57, "film's_change": {"furthest_move": "O by 0.92 Å", "move_over_0.5_Å": "1 O", "bonds_broken": "1 In–O", "bonds_made": "1 Ga–O"}, "atoms_within_3.5_Å_xyz": "O 0.00 0.00 0.00; Ga -1.01 1.36 0.93; In 0.50 1.13 -1.83; In -0.09 -1.93 -1.10; In 1.01 -0.78 2.17; O 0.12 2.63 -0.09; O 1.97 -0.87 -1.63; O -0.74 0.35 2.59; O 0.51 -2.64 0.83; O -2.71 0.86 0.21; O 2.61 0.21 1.24; O -0.42 -0.61 -2.83; Ga 3.11 -0.04 -0.48; O -2.24 -1.90 -1.25; O 2.68 1.71 -1.08; O -1.26 2.23 -2.28", "its_own_atoms'_wavenumbers_cm⁻¹": [546, 402, 310], "highest_filled_Kohn–Sham_level,_where_it's_over_the_valence_edge_and_lies_at_the_defect,_from_the_conduction_edge_eV": {"r²SCAN": -1.01, "HSE06": -1.99, "DD-PBE0": -2.77, "HISS": -2.93, "HSE06, relaxed": -2.1}, "formation_energy_eV": {"r²SCAN": -0.16, "HSE06": -0.22, "DD-PBE0": -0.91, "HISS": -1.15, "HSE06, relaxed": -0.31}, "of_which_the_images'_correction_in_r²SCAN_eV": 0.34, "to_add_for_a_free_energy_eV": {"against": "0.2 bar of O₂", "100 °C": 0.38, "250 °C": 0.53}}], "between_the_charges'_forms_in_r²SCAN_Å": {"0 and −1": 3.6, "0 and −2": 3.5, "−1 and −2": 0.1}, "levels_from_the_conduction_edge_eV": {"(0/−2)": {"r²SCAN": -0.37, "HSE06": -0.46, "DD-PBE0": -0.79, "HISS": -0.81, "HSE06, relaxed": -0.5}, "(0/−1)": {"r²SCAN": 0.15, "HSE06": 0.28, "DD-PBE0": -0.05, "HISS": 0.06, "HSE06, relaxed": 0.22}, "(−1/−2)": {"r²SCAN": -0.9, "HSE06": -1.19, "DD-PBE0": -1.53, "HISS": -1.67, "HSE06, relaxed": -1.22}}, "those_levels_over_the_valence_edge_eV": {"(0/−2)": {"r²SCAN": 1.07, "HSE06": 1.98, "DD-PBE0": 2.43, "HISS": 2.59, "HSE06, relaxed": 2.05}, "(0/−1)": {"r²SCAN": 1.59, "HSE06": 2.72, "DD-PBE0": 3.17, "HISS": 3.45, "HSE06, relaxed": 2.77}, "(−1/−2)": {"r²SCAN": 0.54, "HSE06": 1.25, "DD-PBE0": 1.68, "HISS": 1.72, "HSE06, relaxed": 1.33}}, "correlation_energy_U,_the_second_electron's_level_less_the_first's_eV": {"r²SCAN": -1.05, "HSE06": -1.47, "DD-PBE0": -1.49, "HISS": -1.73, "HSE06, relaxed": -1.44}, "stablest_of_these_charges_at_the_conduction_edge,_before_any_hop": {"r²SCAN": "−2", "HSE06": "−2", "DD-PBE0": "−2", "HISS": "−2", "HSE06, relaxed": "−2"}, "those_methods_agree_on_it": true, "note_on_the_runs": "A run of rough relaxations has up to four, with the time of all and the steps of the longest.", "run_times": ["rough r²SCAN relaxations of a search, in our DFT code, 36 runs (180 to 181 atoms): 170 to 2,233 s each on 4 vCPUs (AMD EPYC, Intel Xeon).", "relaxations with a learned potential, and not DFT, 2 runs (181 atoms): 7 to 8 s each on one shared H100.", "r²SCAN relaxation and single point, in our DFT code, 3 runs (181 atoms): 250 to 622 s each on 8 vCPUs (AMD EPYC, Intel Xeon).", "single points in HSE06, DD-PBE0, HISS, with the search for lower states, in our DFT code, 3 runs (181 atoms): 44 to 128 s each on one H100.", "HSE06 relaxation and single point, in our DFT code, 4 runs (181 atoms): 27 to 76 s each on one H100.", "r²SCAN force constants by finite differences, in our DFT code, 3 runs (180 to 181 atoms): 189 to 623 s each on 8 vCPUs (AMD EPYC).", "the molecule O₂ in each method, in our DFT code (2 atoms): 82 s on one H200.", "rough r²SCAN relaxations of a search, in our DFT code (180 atoms): 18 s on one H200.", "r²SCAN relaxation and single point, in our DFT code (180 atoms): 16 s on one H200.", "single points in HSE06, DD-PBE0, HISS, with the search for lower states, in our DFT code (180 atoms): 48 s on one H200.", "HSE06 relaxation and single point, in our DFT code (180 atoms): 24 s on one H200.", "single points in r²SCAN, HSE06, DD-PBE0, HISS, with the search for lower states, in our DFT code (180 atoms): 141 s on one H200.", "single points in HSE06, with the search for lower states, in our DFT code (180 atoms): 38 s on one H200."]}